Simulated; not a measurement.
{"series": "Hf adatoms at an A step (with a square microfacet) of metals' close-packed faces", "what_changes": "the substrate's metal", "about": "These values are gathered from the members' own records, and the series may have further members that aren't given here. A pair of members is compared in the methods that have both. The methods disagree on it if two put it in opposite orders, each by more than any stated margin, and it's otherwise too close to tell if one is within that margin. Signs are counted likewise. A percentage is null where the mean size is within the margin. Agreement between methods doesn't show that they're right.", "quantities": [{"quantity": "barrier for hopping along the step's foot, in eV", "methods_and_checks": ["Plane-wave PAW in the DFT code. Sites and paths were searched on a learned potential that was corrected to each member's first method, and were converged in every semilocal one, while any hybrid's values are single points. The steps lie only four to six rows apart, and wider terraces weren't tried. That, the slab's thinness and its k-mesh can each move a small value by a large part of itself. A barrier for hopping is the highest saddle on the lowest route that was found from the adatom's lowest site to a copy of it, less that site's energy. Against 5 measured barriers along steps, r²SCAN+rVV10's median error is 35% (0.27 eV), and against 10 measured Ehrlich–Schwoebel barriers it is 0.15 eV (120% of their mean size), with 0.68 eV the worst. PBEsol's are 39% and 136%, and RPBE's 30% and 98%. Always guessing the median measured value would err by 18% and 0.05 eV (44%), so both miss our marks. It was noticed afterwards that one measured descent probably counts from a trap at the step's brink. Counted so, r²SCAN+rVV10's median error falls to 0.10 eV (85%), which still misses. Real steps have kinks, at which descent can be easier."], "members": [{"member": "Mg(0001)", "note": "Its own record lists a doubt, and the adatom is only metastable on the surface.", "PBEsol": 0.15}, {"member": "Ti(0001)", "note": "Its own record lists a doubt.", "PBEsol": 0.415, "r²SCAN+rVV10": 0.648, "RPBE": 0.462}, {"member": "Co(0001)", "RPBE": 0.217, "r²SCAN+rVV10": 0.107}, {"member": "fcc Co(111)", "note": "Its own record lists a doubt.", "RPBE": 0.074, "r²SCAN+rVV10": 0.066}, {"member": "Ni(111)", "RPBE": 0.251, "r²SCAN+rVV10": 0.202}, {"member": "Cu(111)", "note": "Its own record lists a doubt, and the adatom is only metastable on the surface.", "r²SCAN+rVV10": 0.247, "PBEsol": 0.261, "RPBE": 0.259}, {"member": "Ru(0001)", "note": "Its own record lists a doubt.", "PBEsol": 0.633, "r²SCAN+rVV10": 0.641, "RPBE": 0.595}, {"member": "Rh(111)", "note": "Its own record lists a doubt.", "PBEsol": 0.451, "r²SCAN+rVV10": 0.446, "RPBE": 0.434}, {"member": "Pd(111)", "note": "Its own record lists a doubt, and the adatom is only metastable on the surface.", "PBEsol": 0.633, "r²SCAN+rVV10": 0.618, "RPBE": 0.604}, {"member": "Ag(111)", "note": "Its own record lists a doubt, and the adatom is only metastable on the surface.", "r²SCAN+rVV10": 0.362, "PBEsol": 0.44, "RPBE": 0.385}, {"member": "Hf(0001)", "note": "Its own record lists a doubt.", "PBEsol": 0.689, "r²SCAN+rVV10": 0.697, "RPBE": 0.695}, {"member": "Re(0001)", "r²SCAN+rVV10": 0.203, "PBEsol": 0.24, "RPBE": 0.227}, {"member": "Os(0001)", "note": "Its own record lists a doubt.", "r²SCAN+rVV10": 0.816, "PBEsol": 0.812, "RPBE": 0.769}, {"member": "Ir(111)", "r²SCAN+rVV10": 0.676, "PBEsol": 0.672, "RPBE": 0.647}, {"member": "Pt(111)", "note": "Its own record lists a doubt, and the adatom is only metastable on the surface.", "PBEsol": 0.814, "r²SCAN+rVV10": 0.776, "RPBE": 0.741}], "agreement": {"margin": 0.02, "RPBE against r²SCAN+rVV10": {"on_each_member's_sign": {"agree": 14, "disagree": 0}, "on_each_pair's_order": {"agree": 85, "disagree": 1, "too_close_to_tell": 5}, "mean_difference": -0.0104, "mean_absolute_difference_as_percent_of_the_mean_size": 9.2, "mean_absolute_difference_in_changes_between_members_as_percent_of_their_mean_size": 22.3}, "PBEsol against r²SCAN+rVV10": {"on_each_member's_sign": {"agree": 11, "disagree": 0}, "on_each_pair's_order": {"agree": 47, "disagree": 3, "too_close_to_tell": 5}, "mean_difference": -0.00636, "mean_absolute_difference_as_percent_of_the_mean_size": 7.2, "mean_absolute_difference_in_changes_between_members_as_percent_of_their_mean_size": 28.9}}}, {"quantity": "Ehrlich–Schwoebel barrier, by a hop, in eV", "methods_and_checks": ["Plane-wave PAW in the DFT code. Sites and paths were searched on a learned potential that was corrected to each member's first method, and were converged in every semilocal one, while any hybrid's values are single points. The steps lie only four to six rows apart, and wider terraces weren't tried. That, the slab's thinness and its k-mesh can each move a small value by a large part of itself. An Ehrlich–Schwoebel barrier is the descent's saddle less that of the terrace's hop. Against 5 measured barriers along steps, r²SCAN+rVV10's median error is 35% (0.27 eV), and against 10 measured Ehrlich–Schwoebel barriers it is 0.15 eV (120% of their mean size), with 0.68 eV the worst. PBEsol's are 39% and 136%, and RPBE's 30% and 98%. Always guessing the median measured value would err by 18% and 0.05 eV (44%), so both miss our marks. It was noticed afterwards that one measured descent probably counts from a trap at the step's brink. Counted so, r²SCAN+rVV10's median error falls to 0.10 eV (85%), which still misses. Real steps have kinks, at which descent can be easier."], "members": [{"member": "Mg(0001)", "note": "Its own record lists a doubt, and the adatom is only metastable on the surface.", "r²SCAN+rVV10": 0.66, "RPBE": 0.567}, {"member": "Co(0001)", "RPBE": 0.999, "r²SCAN+rVV10": 1.333}, {"member": "fcc Co(111)", "note": "Its own record lists a doubt.", "RPBE": 1.046, "r²SCAN+rVV10": 1.477}, {"member": "Ni(111)", "RPBE": 1.118, "r²SCAN+rVV10": 1.208}, {"member": "Cu(111)", "note": "Its own record lists a doubt, and the adatom is only metastable on the surface.", "r²SCAN+rVV10": 1.137, "PBEsol": 1.163, "RPBE": 1.013}, {"member": "Ru(0001)", "note": "Its own record lists a doubt.", "PBEsol": 0.922, "r²SCAN+rVV10": 0.973, "RPBE": 0.823}, {"member": "Rh(111)", "note": "Its own record lists a doubt.", "PBEsol": 0.985, "r²SCAN+rVV10": 1.023, "RPBE": 0.895}, {"member": "Pd(111)", "note": "Its own record lists a doubt, and the adatom is only metastable on the surface.", "PBEsol": 1.269, "r²SCAN+rVV10": 1.391, "RPBE": 1.228}, {"member": "Ag(111)", "note": "Its own record lists a doubt, and the adatom is only metastable on the surface.", "r²SCAN+rVV10": 0.754, "PBEsol": 0.956, "RPBE": 0.724}, {"member": "Hf(0001)", "note": "Its own record lists a doubt.", "PBEsol": 1.685, "r²SCAN+rVV10": 1.614, "RPBE": 1.533}, {"member": "Re(0001)", "r²SCAN+rVV10": 0.915, "PBEsol": 0.884, "RPBE": 0.795}, {"member": "Os(0001)", "note": "Its own record lists a doubt.", "r²SCAN+rVV10": 0.742, "PBEsol": 0.718, "RPBE": 0.611}, {"member": "Ir(111)", "r²SCAN+rVV10": 0.73, "PBEsol": 0.641, "RPBE": 0.594}, {"member": "Pt(111)", "note": "Its own record lists a doubt, and the adatom is only metastable on the surface.", "PBEsol": 0.913, "r²SCAN+rVV10": 1.033, "RPBE": 0.893}], "agreement": {"margin": 0.02, "RPBE against r²SCAN+rVV10": {"on_each_member's_sign": {"agree": 14, "disagree": 0}, "on_each_pair's_order": {"agree": 84, "disagree": 3, "too_close_to_tell": 4}, "mean_difference": -0.154, "mean_absolute_difference_as_percent_of_the_mean_size": 14.3, "mean_absolute_difference_in_changes_between_members_as_percent_of_their_mean_size": 28.3}, "PBEsol against r²SCAN+rVV10": {"on_each_member's_sign": {"agree": 10, "disagree": 0}, "on_each_pair's_order": {"agree": 38, "disagree": 3, "too_close_to_tell": 4}, "mean_difference": -0.0176, "mean_absolute_difference_as_percent_of_the_mean_size": 7.5, "mean_absolute_difference_in_changes_between_members_as_percent_of_their_mean_size": 33.2}}}, {"quantity": "Ehrlich–Schwoebel barrier, by exchange, in eV", "methods_and_checks": ["Plane-wave PAW in the DFT code. Sites and paths were searched on a learned potential that was corrected to each member's first method, and were converged in every semilocal one, while any hybrid's values are single points. The steps lie only four to six rows apart, and wider terraces weren't tried. That, the slab's thinness and its k-mesh can each move a small value by a large part of itself. An Ehrlich–Schwoebel barrier is the descent's saddle less that of the terrace's hop. Against 5 measured barriers along steps, r²SCAN+rVV10's median error is 35% (0.27 eV), and against 10 measured Ehrlich–Schwoebel barriers it is 0.15 eV (120% of their mean size), with 0.68 eV the worst. PBEsol's are 39% and 136%, and RPBE's 30% and 98%. Always guessing the median measured value would err by 18% and 0.05 eV (44%), so both miss our marks. It was noticed afterwards that one measured descent probably counts from a trap at the step's brink. Counted so, r²SCAN+rVV10's median error falls to 0.10 eV (85%), which still misses. Real steps have kinks, at which descent can be easier."], "members": [{"member": "Mg(0001)", "note": "Its own record lists a doubt, and the adatom is only metastable on the surface.", "r²SCAN+rVV10": -0.068, "RPBE": -0.085}, {"member": "Co(0001)", "RPBE": 0.497, "r²SCAN+rVV10": 0.587}, {"member": "fcc Co(111)", "note": "Its own record lists a doubt.", "RPBE": 0.529, "r²SCAN+rVV10": 0.791}, {"member": "Ni(111)", "RPBE": 0.293, "r²SCAN+rVV10": 0.475}, {"member": "Cu(111)", "note": "Its own record lists a doubt, and the adatom is only metastable on the surface.", "r²SCAN+rVV10": 0.11, "PBEsol": 0.085, "RPBE": 0.034}, {"member": "Ru(0001)", "note": "Its own record lists a doubt.", "PBEsol": 0.552, "r²SCAN+rVV10": 0.522, "RPBE": 0.456}, {"member": "Rh(111)", "note": "Its own record lists a doubt.", "PBEsol": 0.399, "r²SCAN+rVV10": 0.384, "RPBE": 0.309}, {"member": "Pd(111)", "note": "Its own record lists a doubt, and the adatom is only metastable on the surface.", "PBEsol": 0.133, "r²SCAN+rVV10": 0.174, "RPBE": 0.114}, {"member": "Ag(111)", "note": "Its own record lists a doubt, and the adatom is only metastable on the surface.", "r²SCAN+rVV10": 0.014, "PBEsol": 0.044, "RPBE": 0.074}, {"member": "Hf(0001)", "note": "Its own record lists a doubt.", "PBEsol": 0.494, "r²SCAN+rVV10": 0.542, "RPBE": 0.626}, {"member": "Re(0001)", "r²SCAN+rVV10": 0.81, "PBEsol": 0.834, "RPBE": 0.778}, {"member": "Os(0001)", "note": "Its own record lists a doubt.", "r²SCAN+rVV10": 0.893, "PBEsol": 0.925, "RPBE": 0.803}, {"member": "Ir(111)", "r²SCAN+rVV10": 0.504, "PBEsol": 0.516, "RPBE": 0.414}, {"member": "Pt(111)", "note": "Its own record lists a doubt, and the adatom is only metastable on the surface.", "PBEsol": -0.062, "r²SCAN+rVV10": -0.066, "RPBE": -0.107}], "agreement": {"margin": 0.02, "RPBE against r²SCAN+rVV10": {"on_each_member's_sign": {"agree": 13, "disagree": 0, "too_close_to_tell": 1}, "on_each_pair's_order": {"agree": 83, "disagree": 3, "too_close_to_tell": 5}, "mean_difference": -0.0669, "mean_absolute_difference_as_percent_of_the_mean_size": 20.6, "mean_absolute_difference_in_changes_between_members_as_percent_of_their_mean_size": 24.5}, "PBEsol against r²SCAN+rVV10": {"on_each_member's_sign": {"agree": 9, "disagree": 0, "too_close_to_tell": 1}, "on_each_pair's_order": {"agree": 42, "disagree": 1, "too_close_to_tell": 2}, "mean_difference": 0.0033, "mean_absolute_difference_as_percent_of_the_mean_size": 6.5, "mean_absolute_difference_in_changes_between_members_as_percent_of_their_mean_size": 8.9}}}, {"quantity": "energy at the step's foot, from the terrace, in eV", "methods_and_checks": ["Plane-wave PAW in the DFT code. Sites and paths were searched on a learned potential that was corrected to each member's first method, and were converged in every semilocal one, while any hybrid's values are single points. The steps lie only four to six rows apart, and wider terraces weren't tried. That, the slab's thinness and its k-mesh can each move a small value by a large part of itself. It is negative where the step's foot binds the adatom more strongly than the terrace does. It wasn't checked against measurements."], "members": [{"member": "Mg(0001)", "note": "Its own record lists a doubt, and the adatom is only metastable on the surface.", "r²SCAN+rVV10": -1.017}, {"member": "Al(111)", "note": "Its own record lists a doubt, and the adatom is only metastable on the surface.", "r²SCAN+rVV10": -1.334, "PBEsol": -1.235, "RPBE": -1.152}, {"member": "Co(0001)", "RPBE": -0.696, "r²SCAN+rVV10": -0.676}, {"member": "fcc Co(111)", "note": "Its own record lists a doubt.", "RPBE": -0.636, "r²SCAN+rVV10": -0.537}, {"member": "Ni(111)", "RPBE": -1.035, "r²SCAN+rVV10": -1.211}, {"member": "Cu(111)", "note": "Its own record lists a doubt, and the adatom is only metastable on the surface.", "r²SCAN+rVV10": -1.156, "PBEsol": -1.139, "RPBE": -0.975}, {"member": "Ru(0001)", "note": "Its own record lists a doubt.", "PBEsol": -1.249, "r²SCAN+rVV10": -1.252, "RPBE": -1.097}, {"member": "Rh(111)", "note": "Its own record lists a doubt.", "PBEsol": -1.157, "r²SCAN+rVV10": -1.181, "RPBE": -1.005}, {"member": "Pd(111)", "note": "Its own record lists a doubt, and the adatom is only metastable on the surface.", "PBEsol": -1.44, "r²SCAN+rVV10": -1.484, "RPBE": -1.3}, {"member": "Ag(111)", "note": "Its own record lists a doubt, and the adatom is only metastable on the surface.", "r²SCAN+rVV10": -1.014, "PBEsol": -1.09, "RPBE": -0.856}, {"member": "Hf(0001)", "note": "Its own record lists a doubt.", "PBEsol": -1.144, "r²SCAN+rVV10": -1.06, "RPBE": -0.994}, {"member": "Re(0001)", "r²SCAN+rVV10": -1.215, "PBEsol": -1.185, "RPBE": -1.051}, {"member": "Os(0001)", "note": "Its own record lists a doubt.", "r²SCAN+rVV10": -1.552, "PBEsol": -1.491, "RPBE": -1.335}, {"member": "Ir(111)", "r²SCAN+rVV10": -1.529, "PBEsol": -1.479, "RPBE": -1.289}, {"member": "Pt(111)", "note": "Its own record lists a doubt, and the adatom is only metastable on the surface.", "PBEsol": -1.559, "r²SCAN+rVV10": -1.602, "RPBE": -1.372}], "agreement": {"margin": 0.02, "RPBE against r²SCAN+rVV10": {"on_each_member's_sign": {"agree": 14, "disagree": 0}, "on_each_pair's_order": {"agree": 87, "disagree": 0, "too_close_to_tell": 4}, "mean_difference": 0.144, "mean_absolute_difference_as_percent_of_the_mean_size": 13.4, "mean_absolute_difference_in_changes_between_members_as_percent_of_their_mean_size": 27.6}, "PBEsol against r²SCAN+rVV10": {"on_each_member's_sign": {"agree": 11, "disagree": 0}, "on_each_pair's_order": {"agree": 50, "disagree": 0, "too_close_to_tell": 5}, "mean_difference": 0.0192, "mean_absolute_difference_as_percent_of_the_mean_size": 3.7, "mean_absolute_difference_in_changes_between_members_as_percent_of_their_mean_size": 24.8}}}, {"quantity": "adsorption energy at the step's foot, in eV", "methods_and_checks": ["Plane-wave PAW in the DFT code. Sites and paths were searched on a learned potential that was corrected to each member's first method, and were converged in every semilocal one, while any hybrid's values are single points. The steps lie only four to six rows apart, and wider terraces weren't tried. That, the slab's thinness and its k-mesh can each move a small value by a large part of itself. An adsorption energy is from the clean slab and the free atom, and is negative where the atom binds. Against 26 measured adsorption energies of metal atoms, nearly all on metals, r²SCAN+rVV10's median error is 26% (0.53 eV; always guessing the measured median gives 15%), and it binds too strongly in 21. That misses our mark of 10%."], "members": [{"member": "Mg(0001)", "note": "Its own record lists a doubt, and the adatom is only metastable on the surface.", "r²SCAN+rVV10": -3.549, "PBEsol": -3.979}, {"member": "Al(111)", "note": "Its own record lists a doubt, and the adatom is only metastable on the surface.", "r²SCAN+rVV10": -5.472, "PBEsol": -5.878, "RPBE": -4.816}, {"member": "Ti(0001)", "note": "Its own record lists a doubt.", "PBEsol": -6.669, "r²SCAN+rVV10": -6.18, "RPBE": -5.466}, {"member": "Co(0001)", "RPBE": -6.33, "r²SCAN+rVV10": -7.002}, {"member": "fcc Co(111)", "note": "Its own record lists a doubt.", "RPBE": -6.411, "r²SCAN+rVV10": -7.006}, {"member": "Ni(111)", "RPBE": -6.884, "r²SCAN+rVV10": -7.624}, {"member": "Cu(111)", "note": "Its own record lists a doubt, and the adatom is only metastable on the surface.", "r²SCAN+rVV10": -5.68, "PBEsol": -6.125, "RPBE": -4.693}, {"member": "Ru(0001)", "note": "Its own record lists a doubt.", "PBEsol": -8.824, "r²SCAN+rVV10": -8.493, "RPBE": -7.412}, {"member": "Rh(111)", "note": "Its own record lists a doubt.", "PBEsol": -9.415, "r²SCAN+rVV10": -9.102, "RPBE": -7.946}, {"member": "Pd(111)", "note": "Its own record lists a doubt, and the adatom is only metastable on the surface.", "PBEsol": -9.574, "r²SCAN+rVV10": -9.11, "RPBE": -8.044}, {"member": "Ag(111)", "note": "Its own record lists a doubt, and the adatom is only metastable on the surface.", "r²SCAN+rVV10": -4.274, "PBEsol": -4.969, "RPBE": -3.449}, {"member": "Hf(0001)", "note": "Its own record lists a doubt.", "PBEsol": -6.525, "r²SCAN+rVV10": -6.103, "RPBE": -5.381}, {"member": "Re(0001)", "r²SCAN+rVV10": -7.836, "PBEsol": -8.191, "RPBE": -6.861}, {"member": "Os(0001)", "note": "Its own record lists a doubt.", "r²SCAN+rVV10": -8.963, "PBEsol": -9.18, "RPBE": -7.811}, {"member": "Ir(111)", "r²SCAN+rVV10": -9.753, "PBEsol": -9.886, "RPBE": -8.482}, {"member": "Pt(111)", "note": "Its own record lists a doubt, and the adatom is only metastable on the surface.", "PBEsol": -10.129, "r²SCAN+rVV10": -9.92, "RPBE": -8.713}, {"member": "Au(111)", "note": "Its own record lists a doubt, and the adatom is only metastable on the surface.", "r²SCAN+rVV10": -6.534, "PBEsol": -6.93}], "agreement": {"margin": 0.02, "all methods": {"on_each_member's_sign": {"agree": 17, "disagree": 0}, "on_each_pair's_order": {"agree": 126, "disagree": 2, "too_close_to_tell": 2}}, "RPBE against r²SCAN+rVV10": {"on_each_member's_sign": {"agree": 15, "disagree": 0}, "on_each_pair's_order": {"agree": 101, "disagree": 2, "too_close_to_tell": 2}, "mean_difference": 0.921, "mean_absolute_difference_as_percent_of_the_mean_size": 12.3, "mean_absolute_difference_in_changes_between_members_as_percent_of_their_mean_size": 13.2}, "PBEsol against r²SCAN+rVV10": {"on_each_member's_sign": {"agree": 14, "disagree": 0}, "on_each_pair's_order": {"agree": 90, "disagree": 0, "too_close_to_tell": 1}, "mean_difference": -0.379, "mean_absolute_difference_as_percent_of_the_mean_size": 5.3, "mean_absolute_difference_in_changes_between_members_as_percent_of_their_mean_size": 6.4}}}]}